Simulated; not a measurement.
{"formula": "Sr3La(CN2)2F5", "space_group": "Cm", "property": "barrier to an ion's migration", "of": {"ion": "F", "charge": -1, "mechanism": "interstitial", "path": "the easiest"}, "method": {"name": "r²SCAN in a supercell, on paths from nudged elastic bands in the learned potential PET-OMat", "program": "The DFT code, with UPET 0.3.1 and ASE 3.30 for the paths", "known_error": "For insulators' own interstitials we have compared only four barriers with measurements, and plain r²SCAN was 0.2 to 0.4 eV too low for F in three fluorites, and 0.06 for Ag in AgBr."}, "notes": ["The barrier is the least energy, above the lowest form of one isolated interstitial, at which the hops that were found join into an endless path. The energy to make the interstitial, its binding to other defects, and zero-point motion are left out.", "Each energy has its own size correction, for the strain between the defect and its periodic copies, which the potential finds in a cell of 300 atoms.", "Within one search, any second potential only recalculates the energies, with no atom moved, and its figures aren't given here.", "An element's sites are numbered in the order in which the structure lists them.", "The search follows a limited number of forms and hops, and can miss a lower path.", "Fixed settings of the search for hops, unless a run says otherwise: BFGS relaxes the defect's forms to 0.015 eV/Å or for 150 steps, whichever comes first. Each hop is first relaxed halfway along, in up to 5 of the roomiest ways past the atoms in between. Only hops that may bear on a barrier, and a few more, get a band, by one of those ways. Another way gets one only if its middle lies below that band's top, so a lower way can be missed. A band starts with 5 to 9 images between its ends, and has springs of 1 eV/Å² and the improved tangent. FIRE moves it to 0.3 eV/Å or for 25 steps, and then, with its top image climbing and looser limits for the others, to 0.04 eV/Å or for 80 steps. A band that passes a resting place is split there. A top image that hasn't settled is then moved on its own, by BFGS. A hop is given up if its ends relax to other places, if over 0.12 eV/Å is left on its top image, or if an atom jumps over 2.2 Å between images. In a larger cell BFGS relaxes each form and saddle to 0.01 eV/Å or for 110 steps, with a saddle kept from moving along its unstable mode, or along its band if none is found. It counts as lost there if its fastest atom's distance to one of its 4 nearest neighbours changes by over 0.3 Å. Any band still running 120 minutes into the search is stopped, and so is any relaxation at 180 minutes.", "Fixed settings of the denser bands in PET-OMat: up to 12 hops that still have no saddle, and may decide the easiest path or the barrier that was asked for, get such bands from two starts, and keep the lower. Those have 7 to 35 images between their ends, whatever number the run has set, and springs of 5 eV/Å². FIRE moves them whole for up to 250 steps, and only then do their top images climb, by BFGS. They are given up 220 minutes into the search, and in this potential the search's other two limits on time are 180 minutes longer than usual.", "Fixed settings of DFT's correction of a hop: it takes up to 10 quasi-Newton steps, which start from the potential's force constants and move no atom over 0.2 Å. They end once the next is predicted to change the energy by under 0.02 eV, or 0.06 after the last that is allowed, and that change is added. A saddle whose first forces reach 0.15 eV/Å (rms) is also tested by a step off it, if any step is left.", "The remaining notes are on the crystal's structure and ground state.", "The gap in r²SCAN is typically 20 to 30% too narrow, by our tests."], "values": {"barrier_eV": 0.42, "path_crosses_the_crystal": "along a", "hops_calculated_in_DFT": [{"between": "form A and form B", "length_Å": 1.81, "saddle_above_the_lowest_form_eV": 0.21}, {"between": "form B and form B", "length_Å": 3.53, "direction": "in the ab plane", "saddle_above_the_lowest_form_eV": 0.42}, {"between": "form B and form B", "atoms_move_by_Å": [2.68, 2.01], "saddle_above_the_lowest_form_eV": 0.43}, {"between": "form A and form B", "atoms_move_by_Å": [2.68, 2.27], "saddle_above_the_lowest_form_eV": 0.43}, {"between": "form A and form B", "length_Å": 3.69, "saddle_above_the_lowest_form_eV": 0.43}, {"between": "form A and form C", "atoms_move_by_Å": [3.3, 1.79], "saddle_above_the_lowest_form_eV": 0.48}, {"between": "form C and form D", "atoms_move_by_Å": [2.2, 1.79], "saddle_above_the_lowest_form_eV": 0.49}, {"between": "form C and form D", "atoms_move_by_Å": [2.89, 1.79], "saddle_above_the_lowest_form_eV": 0.49}, {"between": "form C and form D", "atoms_move_by_Å": [2.84, 2.15, 0.93], "saddle_above_the_lowest_form_eV": 0.5}, {"between": "form C and form D", "atoms_move_by_Å": [2.84, 2.15, 0.93], "saddle_above_the_lowest_form_eV": 0.5}, {"between": "form A and form C", "atoms_move_by_Å": [2.47, 2.27, 1.79], "saddle_above_the_lowest_form_eV": 0.51}, {"between": "form B and form C", "atoms_move_by_Å": [2.93, 1.79], "saddle_above_the_lowest_form_eV": 0.52}, {"between": "form A and form C", "atoms_move_by_Å": [3.61, 0.93], "saddle_above_the_lowest_form_eV": 0.52}], "energy_above_the_lowest_form_eV": {"form A": 0.0, "form B": 0.0, "form C": 0.07, "form D": 0.22}, "neighbours_of_the_moving_ion": {"at_the_limiting_saddle": "2 Sr at 2.18 to 2.31 Å and 1 C at 2.42 Å", "nearest_other_atom_there": "F at 2.42 Å", "nearest_Sr_there_had_they_not_moved": "1.83 to 2.40 Å"}, "size_correction_in_the_barrier_eV": -0.02, "by_the_learned_potential_alone": {"barrier_eV": 0.39, "energies_along_the_limiting_hop_without_size_correction_eV": [0.04, 0.2, 0.31, 0.32, 0.29, 0.15, 0.23, 0.41, 0.26, 0.04], "limiting_hop_bows_by_Å": 1.2}}, "structure": {"cell": {"a": 6.573, "b": 11.541, "c": 6.548, "beta": 119.81}, "sites": [["Sr", "2a", 0, 0, 0], ["Sr", "4b", 0.1735, 0.3418, 0.3314], ["La", "2a", 0.3319, 0, 0.6646], ["C", "4b", 0.1861, 0.2486, 0.8235], ["N", "4b", 0.1132, 0.3363, 0.7015], ["N", "4b", 0.2604, 0.1604, 0.9427], ["F", "2a", 0.4129, 0, 0.3367], ["F", "2a", 0.6592, 0, 0.0682], ["F", "2a", 0.924, 0, 0.5884], ["F", "4b", 0.061, 0.1383, 0.336]], "relaxed_in": "r²SCAN", "starting_structure": "a calculated one from the Materials Project"}, "ground_state": {"method": "r²SCAN", "program": "dft", "energy_above_hull_meV_per_atom": 0, "magnetic_order": "none"}, "notes_on_the_results": {"notes": ["The supercell has 75 atoms and repeats every 10.4 Å, with the crystal's lattice held. The interstitial is made by adding F⁻, against a uniform background charge, so no polaron goes with it. PET-MAD was tried first, but didn't reach the saddle of a hop that might decide the barrier.", "The potential's own figures, the hops' lengths, the neighbours at the saddle and the size corrections come from structures that the learned potential PET-OMat relaxed and DFT didn't. The potential was trained on PBE, and has no notion of charge.", "As the potential relaxes it, without DFT, the interstitial can rest in several forms. Form A is at (0.44, 0.20, 0.49), with 2 Sr at 2.36 Å, 1 La at 2.43 Å, 1 N at 2.51 Å, 1 C at 2.56 Å and 3 F at 2.48 to 2.64 Å (1 atom of N has moved 1.2 Å). Form B, which is as low, is at (0.74, 0.31, 0.18), with 3 Sr at 2.25 to 2.44 Å, 1 N at 2.42 Å, 1 C at 2.59 Å and 3 F at 2.41 to 2.78 Å. Form C, which is 0.06 eV higher, is a pair of F atoms 2.44 Å apart, in place of one on a site of F2 (1 atom of N has moved 1.2 Å). Form D, which is 0.13 eV higher, is at (0.71, 0.10, 0.69), with 2 Sr at 2.35 to 2.38 Å, 1 La at 2.44 Å, 1 N at 2.49 Å, 1 C at 2.66 Å and 3 F at 2.50 to 2.83 Å (1 atom of N has moved 1.5 Å).", "The path passes a resting place that DFT didn't calculate, and that the potential, on a structure that it alone relaxed, puts within 0.15 eV of the lowest form. If DFT had it lower than that form, the barrier would be higher by the difference. For the lowest interstitial, the limiting saddle, 1 of the other forms and 6 of the other saddles, DFT's energy is that of a structure which the potential relaxed and DFT didn't, since DFT's forces on it were already small.", "In the potential, and before any correction for the cell's size, the limiting hop has a resting place on the way, 0.25 eV below the saddle.", "On the potential's interstitial and saddle, r²SCAN found forces of 0.10 eV/Å (rms), for which the change from relaxing, under 0.02 eV, was only estimated.", "Of 40 candidate hops, the potential has a finished band for 33. With no correction for the cell's size, it has the limiting hop's top at 0.41 eV. The lowest hops that this calculation left to the potential are one from form D to form D, of 2.25 Å along b, with its top at 0.33 eV; one from form C to form C, in which the interstitial only turns in place, 2 atoms moving by 1.55 and 1.50 Å, at 0.39 eV; one from form B to form C, in which 2 atoms move together, by 3.53 and 1.79 Å, at 0.54 eV. Those with no finished band include one from form B to form B, in which 2 atoms move, by 2.50 and 2.50 Å, whose roughly relaxed middle lies at 0.77 eV.", "Joining hops into one network in all three directions takes 0.51 eV, by a calculation that rests partly on structures which only the potential PET-MAD relaxed."]}, "run_times": {"this_property": ["The learned potential PET-MAD, relaxations and nudged elastic bands for an interstitial's hops, then single points of the smaller cell in PET-OMat (76 atoms, at least 29 paths, minima and saddles relaxed again with 301 atoms): 4.9 h on 16 vCPUs (AMD EPYC).", "The learned potential PET-OMat, relaxations and nudged elastic bands for an interstitial's hops, then single points of the smaller cell in PET-MAD (76 atoms, at least 33 paths, minima and saddles relaxed again with 301 atoms): 4.0 h on 16 vCPUs (AMD EPYC).", "The learned potential PET-OMat, finite-difference Hessian to precondition DFT's steps, 17 runs (76 atoms): 37 to 75 s each on 4 vCPUs, summing to 18 min.", "r²SCAN single point, 26 runs (76 atoms, 1 k-point, charged cell): 17 to 27 s each on 4 vCPUs (AMD EPYC), summing to 9.1 min.", "Together these used 145 vCPU-hours."]}}